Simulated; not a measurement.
{"formula": "GdNi2O4", "space_group": "Fd-3m", "property": "orbital make-up of the electronic states", "method": {"name": "r²SCAN+U (U = 2.4 eV on Ni), with Löwdin's projections of the states", "program": "our DFT code", "known_error": "In our tests on eleven compounds of Cr to Ni, VASP's U, which acts on other orbitals than our DFT code's, gave the d states 1 to 9 points more of the valence edge, in one made the lowest empty state another band's, and moved the d states' centre up by up to 0.4 eV and the anion's p down by up to 0.6 in the five where those were compared, while another choice of orbitals often changes a share by 10 to 60% of itself."}, "notes": ["Our DFT code projects the states on free atoms' orbitals, made orthogonal by Löwdin's method, and our own script averages over energy, so counts and shares are approximate.", "A shell's centre is the mean energy of the middle 80% of its filled states, over all its element's atoms, and its marks are the means around their 10% and 90% points. Its count includes its share of the bonds, so a formally empty shell has one too.", "What a shell has below the lowest energy that is counted, as in the 2s bands of N, O and F, is left out, so its count can be short.", "r²SCAN puts Gd's filled 4f states about 3 eV too high, and its empty ones too low.", "Energies are from the Fermi level, and states are counted down to −12 eV. A shell may have gaps between its marks, so its centre is a mean and needn't be a level. Weight in a distant band can pull a mark far out, and the centre too.", "The U lowers the filled states of the shell that it acts on and raises the empty ones, so these figures depend on its size.", "Densities of states are of both spins, and are converged to about 5%, except beside narrow peaks and in dips. Those at the Fermi level are averaged over about 0.1 eV, so beside a steep edge they take in its tail.", "The rest of the states lies in shells that aren't named, such as most elements' outer s, or in no orbital, as between the atoms. Most metals' empty p shells aren't projected on, so their neighbours' counts and shares take in part of that weight.", "The d shell of Gd is wide enough to take in part of the neighbours' states, so its weight in the filled states and at the Fermi level can be too high.", "These states are calculated without spin–orbit coupling, which would split Gd 4f.", "The remaining notes are on the crystal's structure and ground state.", "r²SCAN+U can choose the wrong magnetic order, or give one to a crystal that really has none."], "caution": "The crystal's structure or ground state is in some doubt; see the notes after the results.", "structure": {"origin_choice": 2, "cell": {"a": 8.724}, "sites": [["Gd", "8a", 0.125, 0.125, 0.125], ["Ni", "16d", 0.5, 0.5, 0.5], ["O", "32e", 0.2673, 0.2673, 0.2673]], "relaxed_in": "r²SCAN+U (U = 2.4 eV on Ni)", "starting_structure": "a calculated one from the Open Quantum Materials Database"}, "values": {"filled_shells": {"Gd 5d": {"electrons_per_atom": 1.3, "centre_eV": -3.3, "lower_mark_eV": -5.5, "upper_mark_eV": -0.9}, "Gd 4f": {"electrons_per_atom": 7.0, "centre_eV": -3.07, "lower_mark_eV": -3.5, "upper_mark_eV": -2.5}, "Ni 3d": {"electrons_per_atom": 8.1, "centre_eV": -3.09, "lower_mark_eV": -5.5, "upper_mark_eV": -1.3}, "O 2p": {"electrons_per_atom": 5.0, "centre_eV": -3.16, "lower_mark_eV": -5.4, "upper_mark_eV": -1.1}}, "states_at_the_fermi_level_per_eV_per_atom": 0.52, "mean_states_per_eV_per_atom_in_ranges_from_the_fermi_level": {"−1.5 to 0 eV": 0.56, "−0.3 to 0 eV": 0.32, "0 to 0.3 eV": 0.47, "0 to 1.5 eV": 0.095}, "shares_at_the_fermi_level_percent": {"O 2p": 69, "Ni 3d": 26, "Gd 5d": 2, "Gd 4f": 1, "the rest": 2}, "states_at_the_fermi_level_per_eV_per_atom_of_its_element": {"Gd 5d": 0.065, "Gd 4f": 0.043, "Ni 3d": 0.47, "O 2p": 0.63}}, "ground_state": {"method": "r²SCAN+U", "program": "our DFT code", "energy_above_hull_meV_per_atom": 192, "magnetic_order": "ferromagnetic"}, "notes_on_the_results": {"notes": ["Within 1.5 eV of the Fermi level the density of states, per eV and atom and averaged over about 0.1 eV, is highest (1.43) at −1.40 eV. Within 1.5 eV of the Fermi level it is lowest (0.000) at the upper end of that range.", "The remaining notes are on the crystal's structure and ground state.", "Another structure of this formula, one built by analogy with a form of GdPd₂O₄, in space group P-1, lies 68 meV per atom below the crystal.", "The electrons with a U may settle in several states, and this is the lowest that a search found in this cell.", "The crystal comes out as a metal with its U, which suits insulators: a U favours moments, and an order of charges or orbitals that would open a gap can be missed."]}, "run_times": {"this_property": ["Our DFT code, r²SCAN+U single point with density of states (14 atoms, 7×7×7 k-mesh, 13×13×13 k-mesh for the density of states, spin-polarised): 19 s on 16 vCPUs (AMD EPYC)."]}}